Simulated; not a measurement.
{"formula": "AgC2O2", "space_group": "P2_1/c", "property": "point defect", "of": {"defect": "O vacancy", "site_is_one_of": [["O", "4e", 0.0271, 0.6148, 0.6916], ["O", "4e", 0.2539, 0.1824, 0.53]]}, "method": {"name": "r²SCAN+rVV10 supercell at one k-point, searched from several starting structures in PBEsol, corrected for its size, and set against HSE06's band edges", "program": "VASP 6.6.1, with our DFT code for the band edges and the permittivity, and pydefect 0.10.1 for the correction", "known_error": "Seven anion vacancies' levels were 0.6 eV from measured ones on average; formation energies were 0.5 eV off for Schottky and Frenkel pairs, nearly all in halides, and a like calculation of neutral oxygen vacancies was 0.8 eV off."}, "notes": ["Charges from +2 to −2 were calculated, in a supercell of 120 atoms whose images lie 11.8 Å apart. There, at one mean-value k-point, away from Γ, VASP relaxed nine defect structures with PBEsol, and then, with r²SCAN+rVV10, the best at each charge that the defect held. A relaxation stops, often at its first step in the second functional, once it is predicted to gain under 4 meV more in the first or 8 meV in the second, and that gain is counted. One that runs out of steps may have up to 50 meV left. The size correction (after Kumagai and Oba) uses a static permittivity of 7.6 to 10.9 by axis.", "Only the nearest neighbours are listed, so longer bonds may be left out.", "The remaining notes are on the crystal's structure and ground state.", "r²SCAN+rVV10 puts Cu's and Ag's filled d levels too high, so such a compound's gap is typically 0.8 to 1.5 eV too narrow, and can close."], "caution": "Some of these results are doubtful; see the notes after them.", "structure": {"cell": {"a": 3.283, "b": 6.534, "c": 11.193, "beta": 79.29}, "sites": [["Ag", "4e", 0.387, 0.0198, 0.3356], ["C", "4e", 0.0158, 0.5457, 0.5875], ["C", "4e", 0.1143, 0.1426, 0.0172], ["O", "4e", 0.0271, 0.6148, 0.6916], ["O", "4e", 0.2539, 0.1824, 0.53]], "relaxed_in": "r²SCAN+rVV10", "starting_structure": "a calculated one from the Materials Cloud three-dimensional crystals database, as copied in the data set Massive Atomic Diversity"}, "values": {"stable_charges": null, "transition_levels": null, "formation_energy_with_fermi_level_at_valence_band_top_eV": null, "formation_energy_with_fermi_level_in_mid_gap_eV": null}, "ground_state": {"method": "r²SCAN+rVV10", "program": "our DFT code", "energy_above_hull_meV_per_atom": 432, "magnetic_order": "none"}, "notes_on_the_results": {"notes": ["The band edges are HSE06's, by our DFT code, 2.8 eV apart. Aligned by the mean electrostatic potential, HSE06's valence-band top lies 0.71 eV below r²SCAN+rVV10's, and its conduction-band bottom 0.53 eV above r²SCAN+rVV10's, whose gap is 1.55 eV with the supercell's settings. Unless it is said below, a deep level stays put while those edges move, so its depth changes by that edge's shift.", "The defect's levels aren't settled, since at a charge of −1 and −2 the whole cell rearranged. Started from the same rearrangement, the perfect supercell gains nothing that matters in PBEsol, so the rearrangement is the defect's own, and reaches too far for this cell.", "The study goes on without counting those runs of the defect, so none of the numbers below is settled. That leaves no calculated state at a charge of −1 and −2, though one there may be stable. It may lie far lower, so any formation energy below may be far too high, and any charge beyond those that were calculated is a guess. The states that are counted give no level in the gap.", "At a charge of 0, one Ag atom nearby moves 1.7 Å towards the site, and then has 1 C at 2.07 Å and 1 O at 2.10 Å.", "Formation energy, not settled: 1.24 eV with the Fermi level in mid-gap (1.24 eV at the valence-band top and 1.24 eV at the conduction-band bottom), under the conditions of growth that favour the defect most, with a chemical potential, counted from the element at 0 K, of −2.08 eV for O, in equilibrium with elemental C and solid CO₂ from the Materials Project. These energies put the crystal 432 meV per atom above its competing phases of other formulas, so it is taken as level with them, which narrows the chemical potentials' range or fixes them.", "At a charge of −1 and −2 at least one starting structure didn't settle, or rearranged the whole cell, and is left out. It didn't settle on every site, so a lower one may have been missed.", "These further numbers aren't settled. States at a charge of −1 and −2 aren't counted, since the whole cell rearranged. If they are counted, then by r²SCAN+rVV10's own states, at 0, −1 and −2, (0/−1) lies 0.29 eV below the conduction-band bottom, and the uncounted state at a charge of −2 misses being stable by 0.32 eV.", "The remaining notes are on the crystal's structure and ground state.", "The crystal's relaxation moved far from the starting structure.", "The crystal's strongest bonds, judged by their lengths, formed layers before its relaxation, and now form a three-dimensional network.", "Another structure of this formula, one from the Materials Project in space group C2/c, lies 8 meV per atom below the crystal."]}, "run_times": {"this_property": ["Our DFT code, r²SCAN single point (20 atoms, 42 k-points): 3 s on 16 vCPUs (AMD EPYC).", "Our DFT code, r²SCAN single point (20 atoms, 180 k-points): 21 s on 4 vCPUs (Intel Xeon 6975P-C).", "Our DFT code, r²SCAN single point with band energies, 3 runs (20 atoms): from 7 s (42 k-points, bands at 15 k-points) to 24 s (42 k-points, bands at 112 k-points) on 4 vCPUs, summing to 42 s.", "Our DFT code, HSE06 single point with band energies (20 atoms, 42 k-points, bands at 2 k-points): 52 s on 16 vCPUs (AMD EPYC).", "Our DFT code, r²SCAN DFPT Γ-point phonons, permittivity and Born charges with their ground state (20 atoms, 56 k-points, further k-points of its own for the field's response): 6 s on one H100 GPU.", "Our DFT code, r²SCAN DFPT Γ-point phonons with their ground state (20 atoms, 240 k-points): 80 s on 16 vCPUs (AMD EPYC).", "pydefect, finite-size charge corrections, 10 runs: 2 s each on 4 vCPUs, summing to 20 s.", "Its runs, timed or not, include those on the perfect crystal, and any on an element, but not those behind its hull of competing phases."]}}